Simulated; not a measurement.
{"formula": "CsHgScBr6", "space_group": "P312", "property": "orbital make-up of the electronic states", "method": {"name": "r²SCAN+rVV10, with Löwdin's projections of the states", "program": "our DFT code", "known_error": "In our tests on 61 crystals, our DFT code and VASP agreed within 0.05 eV on a centre and 1 point on a share nine times in ten, but another choice of orbitals often changes a share by 10 to 60% of itself, and typically moves a centre by 0.1 eV, or by 0.3 for an early metal's d and 0.7 for a metal's p."}, "notes": ["Our DFT code projects the states on free atoms' orbitals, made orthogonal by Löwdin's method, and our own script averages over energy, so counts and shares are approximate.", "A shell's centre is the mean energy of the middle 80% of its filled states, over all its element's atoms, and its marks are the means around their 10% and 90% points. Its count includes its share of the bonds, so a formally empty shell has one too.", "Energies are from the valence-band top, and states are counted down to −17 eV. A shell may have gaps between its marks, so its centre is a mean and needn't be a level. Weight in a distant band can pull a mark far out, and the centre too.", "The shares of the highest filled and the lowest empty state are means over any states that are degenerate with them. Those within 0.3 eV can differ, since a flatter band nearby can outweigh that state.", "The empty d shell of Cs isn't projected on, so the other atoms' shares take in part of that weight.", "The d shell of Sc is wide enough to take in part of the neighbours' states, so its weight in the filled states can be too high.", "These states are calculated without spin–orbit coupling, which would split Br 4p, Cs 5p and Hg 5d.", "The remaining notes are on the crystal's structure and ground state.", "The gap of a halide in r²SCAN+rVV10 is typically 25 to 35% too narrow, by our tests."], "caution": "Some of these results are doubtful; see the notes after them.", "values": {"filled_shells": {"Cs 5p": {"electrons_per_atom": 6.0, "centre_eV": -6.74, "lower_mark_eV": -6.8, "upper_mark_eV": -6.6}, "Hg 5d": {"electrons_per_atom": 10.0, "centre_eV": -5.36, "lower_mark_eV": -5.6, "upper_mark_eV": -4.2}, "Sc 3d": {"electrons_per_atom": 1.5, "centre_eV": null, "lower_mark_eV": null, "upper_mark_eV": -1.1}, "Br 4p": {"electrons_per_atom": 5.5, "centre_eV": -1.43, "lower_mark_eV": -3.0, "upper_mark_eV": -0.3}}, "shares_within_0.3_eV_of_the_valence_band_top_percent": {"Br 4p": 91, "Hg 5d": 7, "the rest": 1}, "shares_within_0.3_eV_of_the_conduction_band_bottom_percent": {"Sc 3d": 33, "Br 4p": 23, "the rest": 43}, "shares_of_the_highest_filled_state_percent": {"Br 4p": 91, "Hg 5d": 8, "the rest": 1}, "shares_of_the_lowest_empty_state_percent": {"Sc 3d": 29, "Br 4p": 20, "the rest": 51}}, "structure": {"cell": {"a": 7.048, "c": 8.013}, "sites": [["Cs", "1a", 0, 0, 0], ["Hg", "1d", "1/3", "2/3", 0.5], ["Sc", "1f", "2/3", "1/3", 0.5], ["Br", "6l", 0.377, 0.0168, 0.304]], "relaxed_in": "r²SCAN+rVV10", "starting_structure": "a calculated one from the Alexandria database"}, "ground_state": {"method": "r²SCAN+rVV10", "program": "our DFT code", "energy_above_hull_meV_per_atom": 71, "magnetic_order": "none"}, "notes_on_the_results": {"notes": ["Part of Sc 3d lies far down, among the s bands, which pull its lower mark down to −9.2 eV, and can pull its centre too, which comes out at −2.14 eV, so neither is given as a value.", "The highest energy at which Cs 5p holds most of the states is −6.67 eV, and the next band begins 1.05 eV above that.", "The rest of the states lies in shells that aren't named, such as most elements' outer s, or in no orbital, as between the atoms. At the conduction-band bottom it is so large that the named shells are a poor description. Most metals' empty p shells aren't projected on, so their neighbours' counts and shares take in part of that weight."]}, "run_times": {"this_property": ["Our DFT code, r²SCAN+rVV10 single point with density of states (9 atoms, 48 k-points, 567-point k-mesh for the density of states): 26 s on 16 vCPUs (Intel Xeon)."]}}